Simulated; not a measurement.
{"formula": "BaMn2Ge2", "space_group": "I4/mmm", "property": "magnetic ground state among collinear orders", "method": {"name": "r²SCAN", "program": "dft", "known_error": "On metals of V to Ni other than oxides and halides in our tests, it told rightly whether a magnet has a net moment or is an antiferromagnet in 82 of 96, made strong magnets' net moments 14% too large on average, and gave moments to 13 of 22 that have no magnetic order. Its competing phases and elements may have used one too. Put on one zero, their energies agreed within 0.13 meV per atom in nine of ten, but about one magnetic run in fifty ended in another state."}, "notes": ["The moments are spins alone, and a site's is that within a sphere whose radius is about 0.4 of its atom's shortest bond.", "r²SCAN can give a metal moments that are too large, or that the real one lacks, and can choose the wrong order.", "r²SCAN's large moments on Mn made several metals' volumes over 5% too large in our tests."], "caution": "Some of these results are doubtful; see the notes after them.", "structure": {"cell": {"a": 4.472, "c": 10.969}, "sites": [["Ba", "2a", 0, 0, 0], ["Mn", "4d", 0, 0.5, 0.25], ["Ge", "4e", 0, 0, 0.3729]], "relaxed_in": "r²SCAN", "starting_structure": "a calculated one from the Materials Project"}, "values": {"magnetic_order": "antiferromagnetic", "kind_of_order_is_decided_in_this_method": true, "net_moment_μB_per_formula_unit": 0.0, "site_moments_μB": {"Mn": [3.92, -3.92]}, "list_of_orders": [{"order": "the ground state's order (spins opposed in all of the Mn–Mn pairs at 3.16 Å and all at 5.48 Å)", "energy_meV_per_magnetic_atom": -152}, {"order": "spins opposed in all of the Mn–Mn pairs at 3.16 Å and none at 5.48 Å", "energy_meV_per_magnetic_atom": -70}, {"order": "parallel spins", "energy_meV_per_magnetic_atom": 0}, {"order": "spins opposed in half of the Mn–Mn pairs at 3.16 Å and all at 5.48 Å", "energy_meV_per_magnetic_atom": 7.0}]}, "ground_state": {"method": "r²SCAN", "program": "dft", "energy_above_hull_meV_per_atom": 0}, "notes_on_the_results": {"notes": ["By their coarse meshes of k-points, the list's energies can be several meV off.", "Spins are opposed in all of the Mn–Mn pairs at 3.16 Å and in none at 4.47 Å. The spins form alternating (101) layers, 2.1 Å apart.", "This is the lowest state found from 19 collinear starts. The list's distances and energies, per Mn, are from rougher runs with fewer k-points, on one structure close to the final one. With the two compared states relaxed and with the full k-points, this state lies 92 meV per Mn below parallel spins. The list leaves out further states, from +32 up."]}}